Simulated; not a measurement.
{"formula": "FeRhF6", "space_group": "R-3", "property": "lattice thermal conductivity", "of": {"temperature_K": 300}, "method": {"name": "the phonons' Boltzmann equation with three-phonon, four-phonon and isotope scattering but none by spins, and wave-like tunnelling between branches, on forces from r²SCAN+U", "program": "The DFT code, phono3py 4.13 and FourPhonon 1.3, with our own scripts for the force constants", "known_error": "In our test of r²SCAN near 300 K on 44 crystals that are bonded in three dimensions, it lay typically 13% above single crystals' measured values and 50% above polycrystals', and one in ten was off by a factor of 2. None of those was a metal or a magnet, or held hydrogen."}, "notes": ["The conductivity is a mean over directions, for the perfect lattice as it is at 0 K, whether or not that survives to this temperature.", "The force constants were fitted to the forces in 170 randomly displaced supercells, with Born charges found by perturbation theory with PBEsol+U, on the crystal as relaxed in that, with a U of 3.5 eV on Fe.", "The forces are those of the ferromagnetic state that was calculated, at 0 K. Heat that the spins carry is left out, and so is their scattering of phonons. That scattering would lower the lattice's part, above all where the spins are disordered. In our test at 300 K, MnF₂, MnO and MnTe, and NiO and Fe₂O₃ with a U, came out at 0.7 to 1.4 times their measured conductivities, but Cr₂O₃ at 3.4 times.", "The strongest bonds set the cubic forces' share, which says little of a loosely held atom.", "The carriers' medians are weighted by the heat that each mode carries, and that of the free path needn't be the product of the other two. These medians follow whichever modes still carry the heat, so more scattering can raise them.", "Branches are counted from the lowest at each wavevector.", "The phonons' mesh has 1,089 wavevectors, and a listed mode's share of the heat is that of all its equivalent wavevectors together. The modes nearest Γ also stand for the longer waves that the mesh misses, so their shares, and those of the lowest frequencies, depend on the mesh.", "Tunnelling between branches is in the conductivity, and is left out of the shares of the heat and of the medians.", "The crystal is taken as perfectly ordered, and any mixing of its elements on one kind of site, as in a solid solution, would usually lower the conductivity, and greatly if their masses differ widely.", "The heat capacity and the diffusivity too are the vibrations' alone.", "Wavevectors q are in the reciprocal axes of the conventional cell.", "The remaining notes are on the crystal's structure and ground state.", "In our tests on five chlorides and bromides, the gap in r²SCAN with a U was up to 1.5 eV too narrow. We have tested no fluoride, whose gap may be several eV too narrow.", "r²SCAN+U can choose the wrong magnetic order, or give one to a crystal that really has none."], "values": {"conductivity_W_per_m_K": 14, "conductivity_by_axis_W_per_m_K": {"a": 12, "b": 12, "c": 17}, "isotopically_pure_conductivity_W_per_m_K": 14, "conductivity_in_100_nm_grains_W_per_m_K": 9.2, "conductivity_by_axis_within_one_100_nm_grain_W_per_m_K": {"a": 8.1, "b": 8.1, "c": 12}, "frequency_below_which_heat_is_carried_in_100_nm_grains_cm-1": {"50%": 88, "90%": 212}, "percent_of_heat_by_the_lowest_three_branches_in_100_nm_grains": 80, "lattice_thermal_diffusivity_mm2_per_s": 4.9, "isochoric_heat_capacity_MJ_per_m3_K": 2.78, "heat_carriers": {"median_free_path_nm": 35, "median_speed_km_per_s": 3.5, "median_lifetime_ps": 9.6, "percent_of_heat_capacity_that_carries_half_the_heat": 2.3}, "frequency_below_which_heat_is_carried_cm-1": {"50%": 73, "90%": 180}, "percent_of_heat_by_frequency_cm-1": {"0 to 50": 33, "50 to 100": 40, "100 to 150": 14, "150 to 200": 5, "200 to 250": 2, "250 to 300": 1, "over 300": 5}, "percent_of_heat_by_branch": {"1": 38, "2": 32, "3": 17, "4": 0, "5": 1, "6": 3, "7 to 24": 10}, "modes_that_carry_the_most_heat": [{"branch": 2, "at": "q = (1/11, 0, 0)", "equivalent_wavevectors": 6, "frequency_cm-1": 22, "speed_km_per_s": 4.7, "lifetime_ps": 70, "percent_of_heat": 4.5}, {"branch": 1, "at": "q = (1/11, 0, 0)", "equivalent_wavevectors": 6, "frequency_cm-1": 20, "speed_km_per_s": 4.4, "lifetime_ps": 70, "percent_of_heat": 4.0}, {"branch": 2, "at": "q = (0, 1/11, 1/3)", "equivalent_wavevectors": 6, "frequency_cm-1": 28, "speed_km_per_s": 3.7, "lifetime_ps": 70, "percent_of_heat": 2.8}, {"branch": 3, "at": "q = (1/11, 0, 0)", "equivalent_wavevectors": 6, "frequency_cm-1": 33, "speed_km_per_s": 5.5, "lifetime_ps": 29, "percent_of_heat": 2.6}, {"branch": 1, "at": "q = (0, 1/11, 1/3)", "equivalent_wavevectors": 6, "frequency_cm-1": 25, "speed_km_per_s": 3.0, "lifetime_ps": 60, "percent_of_heat": 1.6}, {"branch": 1, "at": "q = (1/11, 0, 1/3)", "equivalent_wavevectors": 6, "frequency_cm-1": 23, "speed_km_per_s": 2.2, "lifetime_ps": 84, "percent_of_heat": 1.2}, {"branch": 1, "at": "q = (2/11, −1/11, 1/3)", "equivalent_wavevectors": 6, "frequency_cm-1": 36, "speed_km_per_s": 3.5, "lifetime_ps": 40, "percent_of_heat": 1.1}, {"branch": 2, "at": "q = (1/11, 1/11, 1/3)", "equivalent_wavevectors": 6, "frequency_cm-1": 40, "speed_km_per_s": 4.2, "lifetime_ps": 26, "percent_of_heat": 1.1}], "heat_capacity_weighted_anharmonic_linewidth_percent_of_frequency": 1.9, "cubic_forces_at_classical_thermal_displacements_percent_of_harmonic": 18, "four_phonon_percent_of_heat_carrying_phonons_scattering": 7, "tunnelling_percent_of_conductivity": 3}, "structure": {"cell": {"a": 4.967, "c": 13.601}, "sites": [["Fe", "3a", 0, 0, 0], ["Rh", "3b", 0, 0, 0.5], ["F", "18f", 0.0028, 0.3598, 0.7489]], "relaxed_in": "r²SCAN+U (U = 2.5 eV on Fe)", "starting_structure": "a calculated one from the Alexandria database"}, "ground_state": {"method": "r²SCAN+U", "program": "dft", "energy_above_hull_meV_per_atom": 22, "magnetic_order": "ferromagnetic"}, "notes_on_the_results": {"notes": ["The conductivity would be 8% higher without four-phonon scattering, and 2% lower in the relaxation-time approximation.", "Our own correction for the longest sound waves, which phono3py's mesh samples poorly, gives 9% of the conductivity.", "The grains' walls are taken to scatter every phonon. The conductivity in grains includes 0.37 W/(m K) of tunnelling, which was calculated again with the walls' scattering added to the modes' widths. The values by axis within one grain include tunnelling.", "By the fitted force constants, the lowest optical mode at Γ is 153 cm⁻¹, with 100% of its kinetic energy on F; and the lowest mode of the waves that double the cell, at q = (0, 1/2, 1), is 81 cm⁻¹, with 44% of its kinetic energy on Rh, 34% on F and 21% on Fe. A mode can be low because its atoms are heavy, so these shares needn't show which atom is held most loosely.", "A separate calculation of its harmonic spectrum, by frozen waves, found no imaginary mode at its own wavevectors."]}, "run_times": {"this_property": ["Drawing of randomly displaced supercells: 2 s on 4 vCPUs (AMD EPYC).", "r²SCAN+U single point, 158 runs (spin-polarised): from 7 s (24 atoms, 24 k-points) to 56 s (40 atoms, 50 k-points) on 16 vCPUs, summing to 41 min.", "r²SCAN+U single point, 16 runs (24 atoms, 18 k-points, spin-polarised): 25 to 34 s each on 4 vCPUs (AMD EPYC), summing to 7.5 min.", "PBEsol+U single point, 3 runs (8 atoms, spin-polarised): from 6 s (98 k-points) to 12 s (432 k-points) on 4 vCPUs (AMD EPYC), summing to 30 s.", "PBEsol+U relaxation (8 atoms, 6×6×6 k-mesh, spin-polarised, 6 steps): 14 s on 4 vCPUs (AMD EPYC).", "PBEsol+U single point with band energies (8 atoms, 432 k-points, bands at 248 k-points, spin-polarised): 9 s on 16 vCPUs (AMD EPYC).", "PBEsol+U single point with band energies, 2 runs (8 atoms, 432 k-points, spin-polarised): 11 s (bands at 15 k-points) and 17 s (bands at 74 k-points) on 4 vCPUs (AMD EPYC).", "PBEsol+U DFPT permittivity and Born charges with their ground state (8 atoms, 6×6×6 k-mesh, further k-points of its own for the field's response, spin-polarised): 19 s on 16 vCPUs (AMD EPYC).", "phono3py and FourPhonon, phonon Boltzmann transport with three-phonon scattering and randomly sampled four-phonon processes, after a fit of force constants to given forces (8 atoms, 1,089 three-phonon q-points): 3.2 min on 16 vCPUs (AMD EPYC).", "Together these used 13 vCPU-hours."]}}